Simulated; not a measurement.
{"step": "HCOOH* → HCOO* + H*", "covered_by": "N(CH3)2*, 4 in the cell, or 3.6 a nm²", "face": "Mo(321)", "about": "Part of a network of reactions for the thermal atomic layer deposition of Mo on itself. The slab was cut from the crystal at rev-vdW-DF2's lattice (a = 3.149 Å), and is 8.2 Å thick, with its lowest 45% of atoms held. It has narrow (110) terraces, between close-packed steps. In rev-vdW-DF2's tests of this slab with Cl, CO and an adatom, a finer k-mesh than the energies' moved an energy of adsorption by up to 0.02 eV (0.9%), a wider cell (where the site was the same) by 0.010 eV (0.5%), and more held layers by 0.007 eV (0.4%), where the percentages are of those energies' mean size.", "method": "Plane-wave PAW DFT in our DFT code. rev-vdW-DF2 made the structures and vibrations, from starts that learned potentials proposed, and r²SCAN+rVV10, optB88-vdW and RPBE are single points on those structures. optB88-vdW is close kin to rev-vdW-DF2, so their agreement shows little. RPBE has no dispersion, so it binds large fragments too weakly, to the slab and to each other. A star marks what is adsorbed. Energies are electronic, with no zero-point energy unless they say so. PET-MAD ran with D3 dispersion. The slab is Mo66, with its lowest 30 atoms held, in a cell of 1.11 nm² by 25 Å, with a dipole correction. Its k-mesh is 2×2 shifted for structures and 3×3 for energies, which are extrapolated from a Gaussian smearing of 0.2 eV. Each energy had a search for lower electronic states. rev-vdW-DF2's also tested for a magnet, and the other methods have spin only where it found one. In a bond or a structure the slab's atoms are marked (s) and the layer's (l), and z is from the slab's highest atom under the layer alone. Atoms count as bonded within 1.22 times the sum of their covalent radii plus 0.1 Å, and hollows of different stacking aren't told apart. Wavenumbers are with the slab held still, so by the reduced mass the stretch of a bond to one of its atoms is too low, by up to about half where that atom is much the lighter. The layer is held still too, so the stretch of a heavy atom's bond to one of its light atoms can be several times too low. The layer's copies are spectators, and whatever the equation names is added to them. Every structure has that same count, which stay whole on the slab but are arranged anew, and its energy is taken against the layer alone, as its own search arranged it, which needn't be the lowest way. What is added can squeeze the spectators into the rest of a small cell, which can cost more than on a wide face at this coverage. Only a metal atom that is added, bare or in a complex, may bond to spectators, and not if one of its ligands is their like. Any other bond to one counts as another species, and so as another step. Whether such a layer would form, or last at a process's temperature, isn't tested here. Each reactant and product is at its lowest found, in a cell of its own with the whole layer.", "the_layer_alone_in_rev-vdW-DF2": {"copies_by_their_bonds": {"N to 2 Mo": 4}}, "search": "The learned potential PET-MAD began 18 scans and 40 guesses with the bonds half made, tried tops in 64 further arrangements of the spectators, and refined the lowest. DFT tried 1 of its lowest paths, and a lower one may exist. Moves between sites, of the spectators too, are taken to be faster than the step.", "known_errors": ["Against 15 barriers of small molecules on Ru, Rh, Ir and NiAl, derived from measurements (three are those of functionals that match molecular beams, one of them RPBE), the mean absolute error was 0.41 eV (46% of the mean size) in rev-vdW-DF2, 0.50 (55%) in r²SCAN+rVV10, 0.35 (39%) in optB88-vdW and 0.16 (18%) in RPBE. On average rev-vdW-DF2 put the 7 from the gas 0.56 eV (77%) too low, the 5 splittings on the surface 0.29 eV (31%) too low and the 3 recombinations 0.28 eV (22%) too high. In rev-vdW-DF2, 29 differences between them of over 0.2 eV (0.87 on average) were 58% off, and 86% had the right sign. So rev-vdW-DF2 missed our pass mark (0.2 eV and 25%, with differences under 50% off and 85% right in sign). RPBE met it. Trends between faces are barely tested. No measured case had a halogen, a precursor or a large ligand, or was on Mo or a silicide.", "That check is of clean faces. Among spectators only two values were checked, water's binding among O on Ru and CO's barrier to burning among O on Rh (with 0.44 of a layer, against the measured 0.5), and the mean absolute error was 0.18 eV (20% of the mean size) in rev-vdW-DF2, 0.33 (37%) in r²SCAN+rVV10, 0.18 (21%) in optB88-vdW and 0.27 (30%) in RPBE. These are too few for a pass.", "A lower arrangement may exist. A fragment that is no step's reactant has seldom had such a start.", "Of 161 random states and tops on covered faces, a search twice as long from another seed found one lower by over 0.1 eV for 29 (18%), by 1.12 eV at most, and only a higher one for 25. It found one for 1 of the 2 that had none.", "In 14 random cases with no spin in the narrower cells, VASP's r²SCAN+rVV10 gave the saddles' heights over their two ends within 0.008 eV of this program's on average (1.0% of their mean size), and 0.04 eV at worst."], "outcome": "The top is a saddle that was converged on DFT's forces, with a negative curvature along its mode. DFT relaxations from its two sides gave the structures before and after it. Those could stop at 0.05 eV/Å, so either may be a shelf and no true minimum.", "top_above_the_reactants_eV": {"covered": {"rev-vdW-DF2": 0.49, "r²SCAN+rVV10": 0.49, "optB88-vdW": 0.6, "RPBE": 0.55, "range": "0.11 eV, 21% of their mean size (0.11 eV without RPBE)"}, "clean": {"rev-vdW-DF2": 0.6, "r²SCAN+rVV10": 0.63, "optB88-vdW": 0.69, "RPBE": 1.07}}, "top_above_the_free_molecule_eV": {"covered": {"rev-vdW-DF2": -1.0, "r²SCAN+rVV10": -1.29, "optB88-vdW": -0.93, "RPBE": 0.44, "range": "1.73 eV, 189% of their mean size (0.36 eV without RPBE)", "signs": "differ, but only by RPBE's"}, "clean": {"rev-vdW-DF2": -1.16, "r²SCAN+rVV10": -1.42, "optB88-vdW": -1.07, "RPBE": 0.0}}, "top_above_the_products_eV": {"covered": {"rev-vdW-DF2": 1.92, "r²SCAN+rVV10": 2.09, "optB88-vdW": 2.01, "RPBE": 1.94, "range": "0.17 eV, 9% of their mean size (0.17 eV without RPBE)"}, "clean": {"rev-vdW-DF2": 2.0, "r²SCAN+rVV10": 2.12, "optB88-vdW": 2.18, "RPBE": 2.55}}, "reaction_energy_eV": {"covered": {"rev-vdW-DF2": -1.44, "r²SCAN+rVV10": -1.59, "optB88-vdW": -1.42, "RPBE": -1.39, "range": "0.20 eV, 14% of their mean size (0.17 eV without RPBE)", "signs": "agree"}, "clean": {"rev-vdW-DF2": -1.4, "r²SCAN+rVV10": -1.49, "optB88-vdW": -1.49, "RPBE": -1.48}}, "rise_of_the_top_from_the_clean_face_eV": {"rev-vdW-DF2": 0.16, "r²SCAN+rVV10": 0.13, "optB88-vdW": 0.14, "RPBE": 0.44, "range": "0.31 eV, 143% of their mean size (0.03 eV without RPBE)", "signs": "agree"}, "rates": {"about": "By transition-state theory, at kT/h over the highest in free energy of the top and the two sides, with no tunnelling, diffusion or count of equivalent paths. Where two fragments meet, a constant is per site, and is to be multiplied by both coverages. The adsorbate's atoms vibrate harmonically on a rigid slab, with imaginary modes and those under 50 cm⁻¹ raised to that, which understates the entropy of what is loosely bound. They leave out the layer's own vibrations and the entropy of its arrangements.", "°C": [200, 300, 400], "forward": {"rev-vdW-DF2_zero_point_change_to_the_top_eV": -0.2, "rev-vdW-DF2_prefactor_over_the_top_at_300_°C_per_s": "1.1e+13", "log10_rate_constant_per_s": {"rev-vdW-DF2": [9.8, 10.5, 10.9], "r²SCAN+rVV10": [9.8, 10.4, 10.8], "optB88-vdW": [8.7, 9.5, 10.1], "RPBE": [9.2, 9.9, 10.4], "range": [1.1, 1.0, 0.8], "range_without_RPBE": [1.1, 1.0, 0.8]}}, "backward": {"rev-vdW-DF2_zero_point_change_to_the_top_eV": -0.1, "rev-vdW-DF2_prefactor_over_the_top_at_300_°C_per_s": "1.6e+13", "log10_rate_constant_per_s": {"rev-vdW-DF2": [-6.3, -2.8, -0.4], "r²SCAN+rVV10": [-8.0, -4.2, -1.6], "optB88-vdW": [-7.2, -3.6, -1.0], "RPBE": [-6.4, -2.9, -0.5], "range": [1.7, 1.4, 1.2], "range_without_RPBE": [1.7, 1.4, 1.2]}}, "from_the_gas": {"about": "Of an ideal gas that is trapped at every collision, and then either leaves or takes this step, on 15 sites a nm². It assumes a free way to where the path begins, which may be a ready hole in the layer, so the real chance may be orders of magnitude lower.", "collisions_per_site_and_s_at_10_Pa": [12000.0, 11000.0, 10000.0], "log10_chance_per_collision_if_the_way_in_is_free": {"rev-vdW-DF2": [0.0, 0.0, 0.0], "r²SCAN+rVV10": [0.0, 0.0, 0.0], "optB88-vdW": [0.0, 0.0, 0.0], "RPBE": [-7.8, -7.2, -6.8], "range": [7.8, 7.2, 6.8], "range_without_RPBE": [0.0, 0.0, 0.0]}}}, "in_rev-vdW-DF2": {"apart": {"HCOOH*": "O to 2 Mo; C to 1 Mo; O to 1 Mo", "H*": "H to 2 Mo", "HCOO*": "O to 2 Mo (×2); C to 2 Mo"}, "along_the_path": {"before": {"eV_against_the_top_on_the_structures_mesh": -0.37, "parting_O4–H5_Å": 1.0, "bonded": "O to 2 Mo; C to 1 Mo; O to 1 Mo"}, "top": {"eV_against_the_top_on_the_structures_mesh": 0.0, "parting_O4–H5_Å": 1.25, "bonded": "O to 3 Mo; C to 2 Mo; O to 1 Mo; H to 1 Mo"}, "after": {"eV_against_the_top_on_the_structures_mesh": -1.36, "parting_O4–H5_Å": 2.41, "bonded": "O to 3 Mo; C to 3 Mo; O to 1 Mo; H to 3 Mo"}}, "at_the_top": {"bonds_to_the_slab_Å": {"O1–Mo(s)": [2.17, 2.24, 2.28], "C2–Mo(s)": [2.38, 2.46], "O4–Mo(s)": [2.3], "H5–Mo(s)": [2.06]}, "own_bonds_Å": {"O1–C2": 1.43, "C2–H3": 1.12, "C2–O4": 1.37, "O4–H5": 1.25}, "bader_charge_e": -1.29, "bader_charges_e": {"O1": -1.1, "C2": 0.67, "H3": 0.02, "O4": -1.03, "H5": 0.15}, "work_function_eV": {"the_layer_alone": 3.26, "with_it": 3.28}, "wavenumbers_cm-1": "1301i 155 192 253 292 332 406 568 719 817 1036 1089 1213 1223 2774", "to_the_nearest_spectators_Å": ["H3–H(l) 2.32", "O4–H(l) 2.34", "O4–H(l) 2.73"], "structure_Å": "O1 0.00 0.00 0.53; C2 0.89 1.11 0.54; H3 1.82 0.81 1.08; O4 0.37 2.26 1.09; H5 -0.48 2.70 0.29; Mo(s) 0.10 0.46 -1.70; Mo(s) -2.03 -0.30 -0.19; Mo(s) 0.22 -2.12 -0.19; Mo(s) 1.12 2.94 -0.98; H(l) 3.78 1.36 2.20; H(l) -1.69 1.95 2.16; H(l) -0.14 4.77 2.01"}}, "doubts": ["The barrier to getting through the layer from the gas has no estimate here, and may be what limits this step."], "run_times": ["a search for a fragment's layers with the learned potential PET-MAD (156 atoms): 4,475 s on 16 vCPUs (AMD EPYC).", "anneals by molecular dynamics, and relaxations with a learned potential, and not DFT (102 atoms): 119 s on one shared H100.", "relaxations with a learned potential, and not DFT (102 atoms): 2 s on one shared H100.", "rev-vdW-DF2 relaxation of a slab in our DFT code, 5 runs (102 atoms): 130 to 727 s each on 16 vCPUs (AMD EPYC, Intel Xeon).", "rev-vdW-DF2 single point on a slab in our DFT code, with a search for lower electronic states, 3 runs (102 to 107 atoms): 28 to 530 s each on 16 vCPUs (AMD EPYC).", "a search for a fragment's poses with the learned potential PET-MAD (71 atoms): 361 s on 16 vCPUs (Intel Xeon).", "a search for a step's saddles with the learned potential PET-MAD, 2 runs (71 to 107 atoms): 892 to 2,685 s each on 16 vCPUs (Intel Xeon).", "a search for a fragment's poses among spectators with the learned potential PET-MAD (107 atoms): 609 s on 16 vCPUs (AMD EPYC).", "rev-vdW-DF2 search for a saddle and its ends in our DFT code, with the learned potential PET-MAD choosing the steps (107 atoms): 494 s on 16 vCPUs (AMD EPYC).", "r²SCAN+rVV10 single point on a slab in our DFT code, with a search for lower electronic states, 2 runs (102 to 107 atoms): 228 to 233 s each on 16 vCPUs (AMD EPYC).", "optB88-vdW single point on a slab in our DFT code, with a search for lower electronic states, 2 runs (102 to 107 atoms): 58 to 95 s each on 16 vCPUs (AMD EPYC).", "RPBE single point on a slab in our DFT code, with a search for lower electronic states, 2 runs (102 to 107 atoms): 69 to 81 s each on 16 vCPUs (AMD EPYC, Intel Xeon).", "rev-vdW-DF2 force constants of an adsorbate by finite differences in our DFT code (107 atoms): 458 s on 16 vCPUs (AMD EPYC)."]}